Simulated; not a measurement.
{"formula": "CuIn4AlSe8", "space_group": "P-42m", "property": "second-order optical susceptibility", "method": {"name": "r²SCAN perturbation theory to third order, for the electrons at low frequency with the ions held, on the structure from r²SCAN+rVV10", "program": "The DFT code, with our own scripts for the figures over directions", "known_error": "The error of these figures isn't known, since our tests against measurement counted no such run."}, "notes": ["The response has local fields but no excitons, and keeps r²SCAN's own gap, which is about 0.7 eV on its k-mesh, though a mesh can miss the band edges.", "Copper's filled 3d levels lie too high in r²SCAN, which often makes the gap far too narrow, so the electrons' response may be several times too large.", "A direction in square brackets is a lattice vector's.", "The remaining notes are on the crystal's structure and ground state.", "r²SCAN+rVV10 puts Cu's and Ag's filled d levels too high, so such a compound's gap is typically 0.6 to 1.1 eV too narrow, and can close."], "caution": "Some of these results are doubtful; see the notes after them.", "values": {"powder_d_pm_per_V": null, "largest_d_with_pump_and_harmonic_polarised_alike_pm_per_V": null}, "structure": {"cell": {"a": 5.789, "c": 11.211}, "sites": [["Cu", "1a", 0, 0, 0], ["In", "4m", 0, 0.5, 0.2447], ["Al", "1b", 0.5, 0.5, 0.5], ["Se", "4n", 0.2436, 0.2436, 0.3952], ["Se", "4n", 0.2562, 0.2562, 0.8927]], "relaxed_in": "r²SCAN+rVV10", "starting_structure": "a calculated one, made by putting other elements into a structure from the Materials Project or the Crystallography Open Database and relaxing it with the learned potential PET-OMat"}, "ground_state": {"method": "r²SCAN+rVV10", "program": "dft", "energy_above_hull_meV_per_atom": 8, "magnetic_order": "none"}, "notes_on_the_results": {"notes": ["This run failed a check, so its figures are only in these notes, as calculated, and aren't given as values. In r²SCAN+rVV10 the least direct gap is only 0.66 eV, under our limit of 0.7 eV, below which a response of third order depends strongly on the gap, and may not be converged.", "d = χ⁽²⁾/2 in pm/V, with x, y and z along a, b and c: d₁₄ = −60.4, and symmetry gives the rest.", "Kurtz and Perry's root mean square over orientations, as for a powder, is 51.1 pm/V. With the pump and its harmonic polarised alike, d reaches 69.8 pm/V, along [221].", "The electrons' refractive index at low frequency is 2.754 for light polarised across c and 2.779 along it. Miller's ratio, the powder's d over the cube of the mean susceptibility of 6.63, is 0.175 pm/V. The run bounds its own numerical error at 0.27 pm/V in an entry of d."]}, "run_times": {"this_property": ["r²SCAN DFPT Raman tensors and χ⁽²⁾ with their ground state (14 atoms, 32 k-points, 726-point k-mesh for the density and further k-points of its own for the field's response): 8.9 min on 16 vCPUs (AMD EPYC 9R45)."]}}